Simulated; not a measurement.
{"formula": "SrCa3Ge2", "space_group": "Pmc2_1", "property": "point defect", "of": {"defect": "La on Sr's site"}, "method": {"name": "r²SCAN supercell at one k-point, searched from several starting structures in PBEsol, corrected for its size, and set against HSE06's band edges", "program": "VASP 6.6.1, with our DFT code for the band edges and the permittivity, and pydefect 0.10.1 for the correction"}, "notes": ["Charges from +1 to −1 were calculated, in a supercell of 48 atoms whose images lie 12.0 Å apart. There, at one mean-value k-point, away from Γ, VASP relaxed eleven defect structures with PBEsol, and then, with r²SCAN, the best at each charge that the defect held. A relaxation stops, often at its first step in the second functional, once it is predicted to gain under 4 meV more in the first or 8 meV in the second, and that gain is counted. One that runs out of steps may have up to 50 meV left. The size correction (after Kumagai and Oba) uses a static permittivity of 23 to 26 by axis.", "Where La has a partly filled d or f shell, its levels are less sure, since r²SCAN misplaces such a shell.", "Only the nearest neighbours are listed, so longer bonds may be left out."], "caution": "Some of these results are doubtful; see the notes after them.", "structure": {"cell": {"a": 4.894, "b": 9.051, "c": 7.909}, "sites": [["Sr", "2a", 0, 0.071, 0], ["Ca", "2a", 0, 0.33, 0.3693], ["Ca", "2b", 0.5, 0.1798, 0.6684], ["Ca", "2b", 0.5, 0.4262, 0.0429], ["Ge", "2a", 0, 0.3563, 0.7557], ["Ge", "2b", 0.5, 0.1489, 0.2795]], "relaxed_in": "r²SCAN", "starting_structure": "a calculated one from the Alexandria database"}, "values": {"host_band_gap_eV": 0.82, "stable_charges": [1, 0], "transition_levels": [{"charges": "+1/0", "above_valence_band_eV": 0.81, "below_conduction_band_eV": 0.01, "kind": "shallow donor"}], "formation_energy_with_fermi_level_at_valence_band_top_eV": {"+1": -0.49, "0": 0.31}, "formation_energy_with_fermi_level_in_mid_gap_eV": -0.09, "growth_for_these_energies": {"favours_the_defect": "most", "chemical_potentials_from_elements_at_0_K_eV": {"La": -0.08, "Sr": -0.01}, "in_equilibrium_with": ["the phases into which the crystal would decompose, in its place", "elemental Ca", "solid Ca₂Ge from the Materials Project", "solid SrCaGe from the Materials Project", "solid La₄Ge₃ (structure by analogy)"]}}, "ground_state": {"method": "r²SCAN", "program": "our DFT code", "energy_above_hull_meV_per_atom": 6, "magnetic_order": "none"}, "notes_on_the_results": {"notes": ["Aligned by the mean electrostatic potential, HSE06's valence-band top lies 0.09 eV below r²SCAN's, and its conduction-band bottom 0.04 eV above r²SCAN's, whose gap is 0.69 eV with the supercell's settings. Unless it is said below, a deep level stays put while those edges move, so its depth changes by that edge's shift.", "The level (+1/0) is shallow: no deeper state of its electron was found by a search that began in PBEsol, and a hydrogen-like model with a calculated band mass of 0.28 free-electron masses binds it by under 0.01 eV.", "At a charge of +1, it has 5 Ge at 3.06 to 3.55 Å and 6 Ca at 3.61 to 3.78 Å, where Sr had 5 Ge at 3.23 to 3.60 Å and 6 Ca at 3.59 to 3.77 Å.", "These energies put the crystal 6 meV per atom above its competing phases of other formulas, which is within the functional's error, so it is taken as level with them, which narrows the chemical potentials' range or fixes them.", "With the Fermi level at the valence-band top, the formation energy is 1.38 eV at a charge of −1. By these runs that charge is never stable, and in a larger cell the defect may not keep it.", "With the Fermi level less than 0.49 eV above the valence-band top its energy is below zero, so it would form until it had pushed the Fermi level back.", "The remaining notes are on the crystal's structure and ground state.", "At its size, the gap in r²SCAN is typically 20 to 40% too narrow, by our tests, and can be under half the real one."], "on_the_method": {"known_error": "Twenty donors' levels were 0.15 eV from measured ones on average, but the seven deeper than 0.1 eV were 0.4 off and the worst 1.4; formation energies were 0.5 eV off for Schottky and Frenkel pairs, nearly all in halides, and a like calculation of neutral oxygen vacancies was 0.8 eV off."}}, "run_times": {"this_property": ["Our DFT code, r²SCAN single point (12 atoms, 45 k-points): 31 s on 4 vCPUs (Intel Xeon).", "Our DFT code, HSE06 single point with band energies (12 atoms, 54 k-points, bands at 2 k-points): 3.1 min on 16 vCPUs (AMD EPYC).", "Our DFT code, r²SCAN single point with band energies (12 atoms, 72 k-points, bands at 4 k-points): 28 s on 4 vCPUs (Intel Xeon).", "Our DFT code, r²SCAN DFPT Γ-point phonons, permittivity and Born charges with their ground state (12 atoms, 108 k-points, further k-points of its own for the field's response): 2.1 min on 16 vCPUs (AMD EPYC).", "pydefect, finite-size charge corrections, 11 runs: 2 to 3 s each on 4 vCPUs (AMD EPYC), summing to 31 s.", "Its runs, timed or not, include those on the perfect crystal, and any on an element, but not those behind its hull of competing phases."]}}